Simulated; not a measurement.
{"formula": "Y3Ge2S", "space_group": "Immm", "property": "Bader charges", "method": {"name": "r²SCAN, with Bader's analysis of the density", "program": "our DFT code", "known_error": "In our tests on over 100 crystals, our DFT code's and VASP's mean charges of an element differed by 0.01 e in the median, and by about 0.3 e at most, in perchlorates, where our DFT code's match a calculation with all the electrons."}, "notes": ["Sites are numbered by element in the order of the structure's list, and are given only where an element's atoms differ by 0.05 e or more.", "A Bader charge is not an oxidation state: in a salt it's usually smaller, and in an alloy it also counts how the atoms share the space.", "Our own script averages the atoms' charges, and gives any maximum of the density on a bond between two like atoms of a non-metal or metalloid to those atoms.", "Electrons between the atoms, as in an electride, count as an atom's unless the density has a maximum there."], "structure": {"cell": {"a": 3.997, "b": 5.779, "c": 12.481}, "sites": [["Y", "2a", 0, 0, 0], ["Y", "4i", 0, 0, 0.3375], ["Ge", "4j", 0.5, 0, 0.1656], ["S", "2d", 0.5, 0, 0.5]], "relaxed_in": "r²SCAN", "starting_structure": "a calculated one from the Alexandria database"}, "values": {"mean_charges_e": {"Y": 1.73, "Ge": -1.83, "S": -1.54}, "charges_of_unlike_sites_e": {"Y1": 1.7, "Y2": 1.75}, "mean_basin_volumes_Å3": {"Y": 16.0, "Ge": 33.8, "S": 28.5}}, "ground_state": {"method": "r²SCAN", "program": "our DFT code", "energy_above_hull_meV_per_atom": 63, "magnetic_order": "none"}, "run_times": {"this_property": ["Our DFT code, r²SCAN single point with Bader charges (6 atoms, 576 k-points): 15 s on 4 vCPUs (AMD EPYC)."]}}